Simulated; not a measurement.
{"material": "amorphous Al₂O₃", "defect": "interstitial Na", "method": "These results are calculated by density functional theory, in the hybrid HSE06 unless a key names another functional. The film is modelled by 6 periodic cells, with no surface, which were chosen from 8 for a low energy and a wide gap. First the learned potential PET-MAD-S 1.6 quenched them from the melt at about 60 K/ps, with springs to keep hot anions from pairing. r²SCAN then aged each by keeping whichever of over 100 local disturbances lowered it, and r²SCAN+rVV10 relaxed it to zero stress. Plain r²SCAN then relaxed its atoms once more. Each site is a random hollow of a cell. The film only relaxes about the defect, and isn't melted or annealed with it, so an impurity that was there during growth may be bonded otherwise. The search can move the defect by a bond or more, and to another place at each charge. Our plane-wave PAW DFT code relaxed each charge at fixed volume and spin, first in r²SCAN (500 eV) from distorted starts and from the neighbouring charges' structures, and then in HSE06 (450 eV) from the best of those, at the k-point (¼, ¼, ¼), with Γ too for the band edges. Spin–orbit coupling and zero-point motion are left out. Charged cells have Kumagai and Oba's correction, and vertical levels that of Gake et al., both in our own code, with the film's dielectric constants from perturbation theory in r²SCAN, at Γ in one to three of its cells.", "known_error": "In our tests, mostly on vacancies, H and main-group guests in oxides and nitrides, a site's thermodynamic level in HSE06 moved by 0.05 eV in VASP at the same structures (root mean square), by 0.2 in a cell four times as large, and by 0.2 with 60% more starts, which moved a mean of six sites by 0.1. Most hardly moved, and a few by 1 eV or more. Those starts moved HSE06's vertical levels by 0.4 eV, and formation energies in both HSE06 and r²SCAN by 0.2, apart from two sites in Si₃N₄. Where we compared them, HSE06's gaps of such cells lay from about 1.5 eV under measured ones (SiO₂ and AlN) to about 1 over (Nb₂O₅), so whether a level near an edge is in a real film's gap isn't settled.", "check_against_measurements": "In HSE06, eleven vertical levels in amorphous oxides were 0.9 eV from measured absorption, photoemission and detrapping energies (root mean square), which misses our bar of 0.6, though an absorption also has the attraction that these leave out. The error in a change was 1.2 eV, against 2.1 for predicting none. HSE06's thermodynamic levels in two silicate glasses failed against redox potentials in melts: under 80% of pairs were in order, and changes were worse than predicting none. A melt compensates each charge and these cells don't, and the errors follow the defect's charge, by about 1 eV for each unit.", "definitions": "A level is the Fermi level at which two relaxed charges are equal in energy, whatever barrier lies between them. A vertical level keeps the atoms of its first charge, and has no attraction between electron and hole. Each method's edges are its own highest filled and lowest empty levels of the same cell with nothing added. They can be tail states, and they and the film's own traps can lie on the miscoordinated atoms that a fast quench leaves. U is the level at which a charge gains an electron less that at which it loses one. It is given only at sites where every carrier is on or beside the defect, and the spin on the Na changes in both steps with no bond between anions made or broken, so its mean needn't be the difference of the mean levels. A carrier counts as spread if under about half of it lies in a sphere of 15 atoms' volume. So small a cell can't hold a shallow, hydrogen-like state. A state with no unpaired electron is spin-restricted. Each method has its own state of each charge, which is the lowest that it found, except that one with a spread carrier has to be 0.7 eV lower to count, and one with a carrier trapped elsewhere 0.5 eV. Charges that weren't tried can be lower, as the film itself can trap further carriers. A bond is any contact within 0.45 Å of the covalent radii's sum that no third atom bridges at over 80°. Formation energies have the Fermi level at the method's own valence edge, and exchange atoms with bcc Na. They leave out what the glass itself gained, where undoing the defect shows a gain. If the Na held all the change, its formal valence would be the charge. An atom's spin or share is that in its Voronoi cell.", "charges_tried": ["+1", "0"], "site": "1 of 6", "place_angstrom": [7.33, 1.14, 4.66], "the_host_cells_atoms_by_number_of_bonds_in_r2scan": {"Al": {"4": 16, "5": 25, "6": 3}, "O": {"3": 57, "4": 9}}, "structure_before_relaxing_made_from_the_r2scan_host": {"lattice_angstrom": [[10.449, 0.259, -0.019], [0.262, 10.756, 0.165], [-0.018, 0.166, 10.526]], "positions_angstrom": {"Al1": [6.58, 10.98, 6.12], "Al2": [1.52, 3.31, 2.31], "Al3": [10.37, 10.93, 10.51], "Al4": [8.77, 9.14, 6.63], "Al5": [0.96, 8.06, 4.69], "Al6": [7.98, 6.15, 5.68], "Al7": [7.41, 5.79, 0.95], "Al8": [1.61, 1.05, 4.25], "Al9": [8.69, 9.91, 3.99], "Al10": [6.87, 8.11, 9.58], "Al11": [3.22, 6.97, 6.41], "Al12": [0.59, 3.12, 9.96], "Al13": [7.49, 10.69, 8.89], "Al14": [1.97, 8.17, 0.34], "Al15": [7.81, 3.78, 6.49], "Al16": [9.69, 1.61, 2.25], "Al17": [3.84, 7.44, 8.91], "Al18": [6.01, 8.2, 6.85], "Al19": [8.77, 5.45, 8.91], "Al20": [4.64, 2.1, 4.0], "Al21": [2.36, 0.94, 8.54], "Al22": [9.95, 7.95, 9.27], "Al23": [9.3, 7.01, 3.03], "Al24": [0.28, 5.63, 0.72], "Al25": [6.92, 1.86, 1.5], "Al26": [3.53, 3.02, 10.41], "Al27": [8.29, 2.46, 8.82], "Al28": [2.07, 0.73, 1.0], "Al29": [0.48, 2.52, 6.94], "Al30": [1.43, 8.69, 7.69], "Al31": [2.34, 6.33, 3.1], "Al32": [4.79, 7.46, 1.51], "Al33": [3.37, 9.71, 3.6], "Al34": [5.03, 2.28, 7.23], "Al35": [3.55, 10.23, 6.75], "Al36": [7.92, 4.07, 3.42], "Al37": [2.69, 4.0, 5.0], "Al38": [4.94, 5.2, 5.42], "Al39": [5.03, 4.35, 2.28], "Al40": [3.0, 4.25, 7.91], "Al41": [9.11, 1.53, 5.36], "Al42": [6.05, 3.78, 9.64], "Al43": [5.94, 10.16, 3.1], "Al44": [8.3, 9.64, 1.15], "O45": [1.94, 4.58, 3.37], "O46": [7.37, 9.26, 7.85], "O47": [2.87, 2.28, 4.47], "O48": [5.61, 1.81, 5.51], "O49": [8.24, 3.07, 4.85], "O50": [7.26, 5.09, 9.97], "O51": [0.45, 1.38, 5.6], "O52": [5.01, 6.96, 5.99], "O53": [10.07, 8.86, 7.75], "O54": [2.48, 8.13, 3.67], "O55": [6.75, 4.95, 2.36], "O56": [8.8, 0.74, 9.12], "O57": [8.7, 5.3, 7.07], "O58": [3.09, 5.77, 5.11], "O59": [8.58, 5.74, 4.06], "O60": [0.42, 1.44, 0.49], "O61": [3.13, 1.2, 10.1], "O62": [4.38, 0.35, 3.52], "O63": [6.9, 3.4, 7.97], "O64": [2.2, 10.81, 2.81], "O65": [1.96, 10.34, 7.85], "O66": [0.55, 2.14, 3.14], "O67": [9.4, 3.76, 9.33], "O68": [7.03, 10.84, 1.94], "O69": [7.63, 7.79, 6.01], "O70": [8.44, 10.92, 6.26], "O71": [6.68, 4.94, 5.61], "O72": [0.93, 1.95, 8.52], "O73": [2.21, 3.86, 9.5], "O74": [0.57, 3.97, 1.0], "O75": [9.1, 6.2, 1.45], "O76": [1.55, 7.63, 6.25], "O77": [3.39, 8.48, 7.52], "O78": [3.28, 6.01, 8.01], "O79": [5.64, 2.51, 2.51], "O80": [9.16, 0.23, 1.28], "O81": [1.66, 3.81, 6.61], "O82": [7.11, 9.7, 10.31], "O83": [8.29, 7.22, 9.16], "O84": [4.59, 4.06, 4.02], "O85": [6.38, 7.2, 0.72], "O86": [4.09, 6.06, 2.31], "O87": [1.51, 6.75, 1.33], "O88": [4.86, 3.98, 0.5], "O89": [5.26, 9.76, 6.36], "O90": [4.51, 3.19, 8.81], "O91": [9.11, 2.58, 7.05], "O92": [0.46, 6.75, 3.66], "O93": [5.56, 7.6, 8.55], "O94": [9.7, 9.16, 10.57], "O95": [8.35, 2.8, 2.16], "O96": [4.81, 8.87, 2.59], "O97": [3.57, 1.15, 7.28], "O98": [8.56, 8.64, 2.68], "O99": [4.19, 3.9, 6.51], "O100": [6.98, 2.36, 10.28], "O101": [3.71, 7.99, 10.61], "O102": [1.62, 10.07, 10.91], "O103": [6.21, 0.95, 7.76], "O104": [2.65, 10.26, 5.2], "O105": [9.19, 0.72, 3.74], "O106": [2.79, 2.45, 1.48], "O107": [7.01, 10.05, 4.48], "O108": [9.82, 9.03, 5.05], "O109": [10.35, 6.18, 9.54], "O110": [1.44, 7.9, 9.27], "Na111": [7.33, 1.14, 4.66]}}, "gap_in_hse06_ev": 5.67, "gap_in_r2scan_ev": 4.57, "levels": [{"charges": "+1/0", "above_valence_edge_in_hse06_ev": 5.45, "below_conduction_edge_in_hse06_ev": 0.22, "above_valence_edge_in_r2scan_ev": 4.55, "notes_on_hse06": ["Here a carrier lies mainly on the film's atoms beyond the defect's first neighbours at charge 0, in a trap that the film has anyway or that the defect made."]}], "states_in_hse06": [{"charge": "+1", "unpaired_electrons": 0, "lowest_of_the_charges_tried_at_fermi_levels": "below 5.45 eV", "formation_energy_in_r2scan_ev": -2.23, "correction_included_in_hse06_ev": 0.34, "bonds_of_the_added_Na": "O at 2.18, O at 2.20, O at 2.24, O at 2.25, O at 2.29, O at 2.42, O at 2.60, O at 2.74 Å", "unpaired_electrons_tried_in_either_method": [0], "starts": {"HSE06": 1, "r²SCAN": 7}, "largest_force_ev_per_angstrom": 0.014, "relaxed_positions_of_atoms_that_moved_over_0.15_angstrom": {"Al1": [6.58, 10.89, 6.28], "O46": [7.34, 9.38, 7.73], "Na111": [7.11, 1.53, 3.92]}}, {"charge": "0", "unpaired_electrons": 1, "carriers": "some trapped elsewhere in the film", "lowest_of_the_charges_tried_at_fermi_levels": "above 5.45 eV", "formation_energy_in_r2scan_ev": 2.32, "bonds_of_the_added_Na": "O at 2.15, O at 2.21, O at 2.25, O at 2.28, O at 2.30, O at 2.37, O at 2.67 Å", "atoms_with_most_spin": [{"atom": "Al36", "spin": 0.49, "from_the_added_atom_angstrom": 2.9, "bonds": "O at 1.87, O at 1.91, O at 1.95, O at 1.96 Å"}], "other_minima": [{"uncorrected_energy_over_this_in_hse06_ev": 0.17, "unpaired_electrons": 1}, {"uncorrected_energy_over_this_in_hse06_ev": 0.32, "unpaired_electrons": 1, "carriers": "some spread over the cell"}], "unpaired_electrons_tried_in_either_method": [1], "starts": {"HSE06": 3, "r²SCAN": 11}, "largest_force_ev_per_angstrom": 0.041, "relaxed_positions_of_atoms_that_moved_over_0.15_angstrom": {"Al1": [6.58, 10.92, 6.27], "Al25": [6.82, 1.83, 1.37], "Al36": [8.35, 4.18, 3.29], "O46": [7.34, 9.4, 7.8], "O59": [8.47, 5.96, 4.11], "O95": [8.25, 2.61, 2.14], "Na111": [7.11, 1.64, 3.9]}}]}